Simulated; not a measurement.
{"formula": "LaEuCuO4", "space_group": "I4mm", "property": "magnetic ground state among collinear orders", "method": {"name": "r²SCAN", "program": "dft", "known_error": "On compounds whose moments are Eu's in our tests, it told rightly whether a magnet has a net moment or is an antiferromagnet in 40 of 65, gave a net moment to 25 of the 51 antiferromagnets, and gave moments to all 6 that have no magnetic order. Its competing phases and elements may have used any of our builds. Put on one zero, their energies agreed within 0.13 meV per atom in nine of ten, but about one magnetic run in fifty ended in another state."}, "notes": ["The moments are spins alone, and a site's is that within a sphere whose radius is about 0.4 of its atom's shortest bond.", "r²SCAN puts Eu's filled 4f levels too high, which narrows the gap of a compound of divalent Eu or closes it, and its volume can be 5% too small. It also binds trivalent Eu too weakly, by about 0.6 eV for each Eu atom beyond its usual error, in our test against measurement. r²SCAN binds monovalent Cu in oxides too weakly against divalent Cu and the metal, by about 0.1 eV for each Cu atom in our test against measurement. So it makes Cu₂O unstable against CuO and Cu, though the real one is stable.", "Beside the open 4f shell of trivalent Ce, Eu or Yb, the gap in r²SCAN usually opens at the 4f levels, and was 4 to 8 times too narrow in our tests on five oxides."], "caution": "Some of these results are doubtful; see the notes after them.", "values": {"magnetic_order": "antiferromagnetic", "kind_of_order_is_decided_in_this_method": true, "net_moment_μB_per_formula_unit": 0.0, "site_moments_μB": {"Eu": [5.97, -5.97], "Cu": [0.48, -0.48]}, "list_of_orders": [{"order": "the ground state's order (spins opposed in all of the Cu–Cu pairs at 3.93 Å, half at 6.75 Å, all of the Eu–Eu pairs at 3.93 Å and none of the Cu–Eu pairs at 4.43 Å)", "energy_meV_per_magnetic_atom": -49}, {"order": "spins opposed in all of the Cu–Cu pairs at 3.93 Å, half at 6.75 Å, all of the Eu–Eu pairs at 3.93 Å and all of the Cu–Eu pairs at 4.43 Å", "energy_meV_per_magnetic_atom": -48}, {"order": "parallel spins (0.1 μB on Cu)", "energy_meV_per_magnetic_atom": 0}]}, "structure": {"cell": {"a": 3.937, "c": 12.288}, "sites": [["La", "2a", 0, 0, 0], ["Eu", "2a", 0, 0, 0.2967], ["Cu", "2a", 0, 0, 0.6573], ["O", "4b", 0, 0.5, 0.1559], ["O", "4b", 0, 0.5, 0.3956]], "relaxed_in": "r²SCAN", "starting_structure": "a calculated one, made by putting other elements into a structure from the Materials Project or the Crystallography Open Database and relaxing it with the learned potential PET-OMat"}, "ground_state": {"method": "r²SCAN", "program": "dft", "energy_above_hull_meV_per_atom": 5}, "notes_on_the_results": {"notes": ["By their coarse meshes of k-points, the list's energies can be several meV off.", "Its Eu has a moment of about 6 μB, which marks it as trivalent, or nearly so. The real trivalent ion has no moment in its ground state, since its orbital moment, which is left out here, cancels its spin. r²SCAN also puts its one empty majority-spin 4f level at or just above the Fermi level, which closes any real gap or makes it far too narrow.", "Spins are opposed in all of the Eu–Eu pairs at 3.94 Å and in none at 5.57 Å. The spins form alternating (110) layers, 2.8 Å apart. The pairs of Cu spins that O bridges at over 140° are Cu–O–Cu at 3.94 Å (179°), all opposed.", "This is the lowest state found from nine collinear starts. The list's distances and energies, per Eu, are from rougher runs with fewer k-points, on the structure relaxed from parallel spins. With the two compared states relaxed and with the full k-points, this state lies 45 meV per Eu below parallel spins. The list leaves out further states, from +0.6 up."]}}